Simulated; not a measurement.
{"formula": "MgBrCl", "space_group": "C2/m", "property": "effective masses", "method": {"name": "r²SCAN+rVV10 without spin–orbit coupling or phonons, as the bare bands' conductivity masses, averaged over each edge's carriers at 300 K", "program": "The DFT code and BoltzTraP2 26.3.1", "known_error": "In our tests against HSE06 with spin–orbit coupling, r²SCAN's mean masses were 8% off for the electrons of 12 semiconductors and 13% off for the holes of nine, which were mostly too light."}, "notes": ["The layers lie in the bc plane.", "A carrier's mass is the harmonic mean over directions.", "The distance to the next band is the least at one k-point, among the states within 0.1 eV of the edge.", "The remaining notes are on the crystal's structure and ground state.", "The gap of a halide in r²SCAN+rVV10 is typically 25 to 35% too narrow, by our tests."], "structure": {"cell": {"a": 13.596, "b": 3.734, "c": 6.438, "beta": 116.37}, "sites": [["Mg", "4i", 0.2502, 0, 0.2443], ["Br", "4i", 0.3756, 0, 0.6997], ["Cl", "4i", 0.1403, 0, 0.8123]], "relaxed_in": "r²SCAN+rVV10", "starting_structure": "a calculated one from the Alexandria database"}, "values": {"electron_mass_mₑ": 0.34, "electron_masses_by_direction_mₑ": {"along c": 0.32, "along b": 0.32, "normal to the bc plane": 0.39}, "electron_mass_within_layers_mₑ": 0.32, "electron_density_of_states_mass_mₑ": 0.34, "effective_density_of_conduction_states_at_300_K_per_cm3": 4.9e+18, "conduction_bottom_at": "Γ", "distance_to_the_next_conduction_band_eV": 0.88, "hole_mass_mₑ": 1.6, "hole_masses_by_direction_mₑ": {"along b": 0.78, "at 18° from the normal to the bc plane": 1.9, "at 18° from c": 10}, "hole_mass_within_layers_mₑ": 1.4, "hole_density_of_states_mass_mₑ": 6.2, "effective_density_of_valence_states_at_300_K_per_cm3": 3.8e+20, "valence_top_at": "Γ", "distance_to_the_next_valence_band_eV": 0.0}, "ground_state": {"method": "r²SCAN+rVV10", "program": "dft", "energy_above_hull_meV_per_atom": 4, "magnetic_order": "none"}, "run_times": {"this_property": ["r²SCAN+rVV10 single point with band energies, 2 runs (6 atoms, 60 k-points): 7 s (bands at 1 k-point) and 12 s (bands at 112 k-points) on 4 vCPUs (Intel Xeon).", "r²SCAN+rVV10 single point with band energies, 4 runs (6 atoms, 60 k-points): from 5 s (bands at 283 k-points) to 12 s (bands at 320 k-points) on 16 vCPUs (Intel Xeon), summing to 35 s.", "BoltzTraP2, band interpolation and Boltzmann transport (6 atoms, 5 bands, 627 irreducible k-points): 9 s on 4 vCPUs (AMD EPYC).", "Together these used 11 vCPU-minutes."]}}